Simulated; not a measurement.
{"what": "The least recoil energy that knocks Cl off a surface, as in sputtering and in the ion step of plasma atomic layer etching", "surface": "bare NiAl(110), then modified (added Cl: 4 in the cell, or 4.3 per nm²)", "kick": "It's given to the Cl atom, along the outward normal.", "series": "Other records change the material, its ending, the modifier, its coverage, the kicked atoms or the angle.", "method": "Born–Oppenheimer molecular dynamics in plane-wave PAW DFT, with r²SCAN in VASP, a cutoff of 400 eV and no dipole correction. It has a shifted 2×2 mesh, Gaussian smearing of 0.2 eV, whose free energy it follows, and the PAW files Al, Cl and Ni.", "search": "The kicked atoms are given one common velocity, and the rest start still, at 0 K. Velocity Verlet moves them on VASP's forces, with no thermostat and a time step that keeps each move under about 0.1 Å. As bonds stretch, the electrons are solved again from spin-polarised starts, and a lower state is taken. A trial near the threshold then goes back to about where that state became the lower. The energy that it still gains is added to the outward motion of the kicked atoms and their ligands. A trial ends once the leading atom has turned back, or has come clear, with whatever it carries, by 2.5 Å more than the covalent radii's sum and at least 4 Å, or by 0.8 Å less once it's over the whole slab and pulled by under 0.2 eV/Å. One that does neither in 1.6 ps or 700 steps, or that nears the slab's next image, counts as not leaving. One that is clear counts as leaving if it has energy to spare. That is its kinetic energy along the normal, less the binding that remains and the numerical drift of the total energy, of which a hot molecule, or one with atoms that weren't kicked, is charged only its rise's share. The binding comes from the slab and the fragment calculated apart, each neutral and as it stands. Kicks are tried until one that takes it off and one that doesn't lie within 6%. That assumes that a stronger kick never does less, which can fail where the atom runs into others or can take them with it. Where that seemed likely, a weaker kick was tried too.", "limits": "This is one site and one direction, and counts only the first flight. What leaves is taken to be neutral, and the electrons stay in their lowest state that was found. Their total spin is free to change, which a real flight may be too quick for, and would then cost more. There are no vibrations, which would spread the threshold, and no spin–orbit coupling, which would lower it for a heavy open-shell atom. It isn't the ion energy at which sputtering begins, since an ion passes on only part of its energy, and that has to be turned outwards.", "check_against_measurements": "Three thresholds in r²SCAN were checked against electron-beam damage. A threshold's largest part is the energy to free an atom, which was checked by 24 elements' cohesive energies, without zero-point or spin–orbit terms. In r²SCAN those are a mean of 0.36 eV (6%) off, and the differences between elements 0.51 eV (25%), of which 94% have the right sign. The three thresholds meet the marks that were set beforehand, and those differences miss theirs, of 20%. Neither check has a surface of this sort, so it's unchecked.", "slab": "Al₃₂Ni₃₂Cl₄, over 92 Å². The slab was cut from the bulk crystal, with 4 atomic layers. The lowest 2 are held at the bulk's places. The modified layer is the lowest, in r²SCAN+rVV10 in our DFT code, of those that learned potentials proposed after 7,593 trial structures. A plasma leaves a layer that is less ordered, and often thicker. Its lattice is r²SCAN+rVV10's, from our DFT code. Its free atoms were relaxed in r²SCAN in VASP, to a largest force of 0.04 eV/Å.", "threshold_in_r²SCAN": {"eV": 3.85, "between_eV": [3.797, 4.006], "found": "where the spare energy vanishes, by interpolation", "the_Cl_leaves_just_above_it_as": "Cl", "ratio_to_the_frozen_removal_energy": 1.11}, "doubts": ["Some of these results are doubtful; see the notes after them."], "the_kicked_atoms": {"about": "In r²SCAN, before the kick. Bonds are judged by distance, up to 1.25 times the covalent radii's sum, but none is counted between a compound's cations, and only one for an H on a non-metal. Bader's charges scatter by about 0.1 e between like atoms.", "kicked_mass_Da": 35.5, "depth_of_the_Cl_under_the_highest_atom_Å": 0.0, "bonds_to_the_rest_Å": {"Cl–Ni": [2.4], "Cl–Al": [2.28]}, "Bader_charges_e": {"the_kicked_Cl": -0.73, "mean_of_the_atoms_that_hold_it": {"Al": 1.8, "Ni": -1.36}}}, "frozen_removal_energy": {"about": "The energy to take the kicked atoms far away with every atom frozen, theirs and the slab's, as single points on the r²SCAN structure. The slab and the free atoms are each neutral, and each the lowest that a few starting spins led to. The other methods start from r²SCAN's electronic states, and only rVV10 has long-range dispersion. Nothing relaxes, so it's more than a desorption energy.", "eV": {"r²SCAN": 3.45, "r²SCAN+rVV10": 3.6, "PBEsol": 3.7, "RPBE": 3.02}, "the_methods": "agree that it costs energy", "spread_eV": 0.68, "spread_%_of_r²SCAN's": 19.6, "moments_in_r²SCAN_μB": {"free Cl": 1, "the slab that is left": 0.04}}, "trials_in_r²SCAN": [{"kick_eV": 3.797, "outcome": "Cl comes clear, but would fall back", "after_fs": 112, "steps_calculated": 37, "highest_rise_Å": 3.06, "kinetic_energy_along_the_normal_eV": 0.53, "binding_that_remains_eV": 0.58, "spare_eV": -0.06, "gained_by_changes_of_spin_state_eV": 0.03, "drift_of_the_total_energy_%_of_the_kick": 0.1}, {"kick_eV": 4.006, "outcome": "Cl leaves", "after_fs": 104, "steps_calculated": 36, "highest_rise_Å": 3.11, "kinetic_energy_along_the_normal_eV": 0.76, "binding_that_remains_eV": 0.57, "spare_eV": 0.18, "gained_by_changes_of_spin_state_eV": 0.03, "drift_of_the_total_energy_%_of_the_kick": 0.3}, {"kick_eV": 5.13, "outcome": "Cl leaves", "after_fs": 74, "steps_calculated": 34, "highest_rise_Å": 3.01, "kinetic_energy_along_the_normal_eV": 2.0, "binding_that_remains_eV": 0.59, "spare_eV": 1.39, "gained_by_changes_of_spin_state_eV": 0.04, "drift_of_the_total_energy_%_of_the_kick": 0.2}], "the_slowest_flight_that_left": {"about": "In r²SCAN, after the kick of 4.006 eV. The rise, the kinetic energy and the pull are along the normal, for the centre of mass of the kicked atoms with any ligands that hung on them, less any that have broken away. Their moment is that within the PAW spheres, which hold only part of it.", "columns": ["fs", "rise_Å", "kinetic_energy_eV", "the_cell's_potential_energy_eV", "pull_back_eV_per_Å", "moment_μB"], "rows": [[13.01, 0.59, 3.3, 0.69, 1.74, 0.0], [24.18, 1.03, 2.54, 1.38, 1.62, 0.0], [39.81, 1.56, 1.77, 2.08, 1.27, 0.0], [55.18, 2.0, 1.3, 2.56, 0.89, 0.0], [76.79, 2.53, 0.93, 2.94, 0.52, 0.0], [100.16, 3.03, 0.78, 3.01, 0.27, 0.37]], "hardest_pull_eV_per_Å": 1.77, "at_a_rise_of_Å": 0.67, "as_Cl_comes_clear": {"angle_from_the_normal_deg": 12, "kinetic_energy_of_its_sideways_motion_eV": 0.04, "kinetic_energy_of_the_slab_eV": 0.22, "largest_move_of_an_atom_of_the_slab_Å": 0.28}}, "least_energy_of_a_particle_that_could_give_the_kick": {"about": "By the kinematics of one elastic head-on collision, from the r²SCAN threshold. They hold only for one direct hit from behind the atom, as by an electron that has crossed a thin foil, and aren't thresholds for a plasma's ions.", "an_ion_eV": {"He": 10.5, "Ne": 4.16, "Ar": 3.86, "Kr": 4.6, "Xe": 5.74}, "an_electron_keV": 58.8}, "tests_of_the_method": {"The frozen removal energy in r²SCAN on a Γ-centred 3×3 mesh": {"eV": 3.44, "difference_eV": -0.01, "difference_%": -0.3}, "The frozen removal energy in r²SCAN with harder or semicore PAW files at 600 eV": {"eV": 3.5, "difference_eV": 0.05, "difference_%": 1.3}}, "structure": {"about": "In Å, with atoms counted from 0.", "cell": [[11.43, 0.0, 0.0], [-5.715, 8.082, 0.0], [0.0, 0.0, 22.0]], "symbols": ["Ni", "Ni", "Ni", "Ni", "Ni", "Ni", "Ni", "Ni", "Al", "Al", "Al", "Al", "Al", "Al", "Al", "Al", "Ni", "Ni", "Ni", "Ni", "Ni", "Ni", "Ni", "Ni", "Al", "Al", "Al", "Al", "Al", "Al", "Al", "Al", "Ni", "Ni", "Ni", "Ni", "Ni", "Ni", "Ni", "Ni", "Al", "Al", "Al", "Al", "Al", "Al", "Al", "Al", "Ni", "Ni", "Ni", "Ni", "Ni", "Ni", "Ni", "Ni", "Al", "Al", "Al", "Al", "Al", "Al", "Al", "Al", "Cl", "Cl", "Cl", "Cl"], "positions": [[-2.858, 6.062, 2.0], [0.0, 2.021, 2.0], [0.0, 6.062, 2.0], [2.858, 2.021, 2.0], [2.858, 6.062, 2.0], [5.715, 2.021, 2.0], [5.715, 6.062, 2.0], [8.572, 2.021, 2.0], [4.286, 0.0, 2.0], [1.429, 4.041, 2.0], [7.144, 0.0, 2.0], [4.286, 4.041, 2.0], [10.001, 0.0, 2.0], [7.144, 4.041, 2.0], [1.429, 0.0, 2.0], [-1.429, 4.041, 2.0], [2.858, 0.0, 4.021], [0.0, 4.041, 4.021], [5.715, 0.0, 4.021], [2.858, 4.041, 4.021], [8.572, 0.0, 4.021], [5.715, 4.041, 4.021], [0.0, 0.0, 4.021], [-2.858, 4.041, 4.021], [4.286, 2.021, 4.021], [1.429, 6.062, 4.021], [7.144, 2.021, 4.021], [4.286, 6.062, 4.021], [-1.429, 2.021, 4.021], [-4.286, 6.062, 4.021], [1.429, 2.021, 4.021], [-1.429, 6.062, 4.021], [2.868, 2.065, 6.049], [0.001, 6.077, 6.035], [5.695, 2.059, 6.041], [2.837, 6.092, 6.124], [8.548, 2.04, 6.075], [5.703, 6.096, 6.099], [0.024, 2.041, 6.092], [-2.828, 6.089, 5.965], [4.287, 4.083, 6.077], [7.136, 0.039, 6.032], [7.123, 4.07, 6.04], [10.0, 0.035, 6.046], [-1.425, 4.053, 6.011], [1.438, 0.018, 6.01], [1.426, 4.074, 6.005], [4.299, 0.027, 5.976], [2.773, 3.989, 7.951], [5.655, 0.025, 7.914], [5.749, 4.058, 8.04], [8.544, -0.003, 7.974], [-2.836, 4.083, 7.895], [0.044, -0.009, 7.939], [-0.04, 4.045, 7.927], [-2.769, 8.084, 7.869], [4.293, 6.117, 8.144], [7.107, 2.065, 8.137], [-4.195, 6.081, 8.036], [-1.454, 2.081, 8.11], [-1.452, 6.078, 8.126], [1.46, 1.98, 8.125], [1.372, 6.165, 8.131], [4.293, 2.023, 8.123], [-5.117, 9.102, 10.016], [-2.859, 1.264, 9.96], [1.536, 4.665, 9.867], [5.114, 5.186, 10.058]], "held_atoms": [0, 1, 2, 3, 4, 5, 6, 7, 8, 9, 10, 11, 12, 13, 14, 15, 16, 17, 18, 19, 20, 21, 22, 23, 24, 25, 26, 27, 28, 29, 30, 31], "kicked_atoms": [67], "direction_of_the_kick": [0, 0, 1], "moves_of_over_0.2_Å_by_the_end_of_the_trial_at_4.006_eV": {"Ni 48": [0.14, 0.07, 0.13], "Al 56": [0.05, -0.07, 0.27], "Al 58": [-0.04, -0.04, 0.2], "Cl 67": [-0.16, 0.23, 3.11]}}, "notes_on_the_results": {"doubts": ["At 3.797 eV much binding remained where the trajectory stopped, 0.58 eV (15% of the kick). That usually means that the fragment still shares charge with the slab, which r²SCAN exaggerates. Any further loss to the slab is neglected."]}, "run_times": ["r²SCAN relaxation in VASP (68 atoms): 1,164 s on 32 vCPUs (AMD EPYC).", "single point in VASP (r²SCAN), 9 runs (67 to 68 atoms): 185 to 1,618 s each on 32 vCPUs (AMD EPYC, Intel Xeon).", "single points of a free atom or molecule in VASP, in several spin states (r²SCAN), 2 runs (1 atoms): 31 to 45 s each on 16 vCPUs (AMD EPYC).", "a leg of a r²SCAN trajectory in VASP, 6 runs (68 atoms): 2,261 to 5,811 s each on 32 vCPUs (AMD EPYC, Intel Xeon).", "single points in VASP (r²SCAN, r²SCAN+rVV10, PBEsol, RPBE), 2 runs (67 to 68 atoms): 208 to 357 s each on 32 vCPUs (AMD EPYC, Intel Xeon).", "single points of a free atom or molecule in VASP, in several spin states (r²SCAN, r²SCAN+rVV10, PBEsol, RPBE) (1 atoms): 41 s on 16 vCPUs (AMD EPYC).", "r²SCAN single point in VASP, with Bader's charges by critic2 (68 atoms): 350 s on 32 vCPUs (AMD EPYC)."]}